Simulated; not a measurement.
{"formula": "Sr2Au9Bi", "space_group": "R-3m", "property": "Mössbauer parameters", "of": {"nucleus": "197Au"}, "method": {"name": "r²SCAN", "program": "dft", "known_error": "Those of linear gold(I) were 11 to 38% too small, and those of square-planar gold(III) up to 1.9 mm/s off, most of all where the measured one is near zero."}, "notes": ["Spin–orbit coupling is left out, which can move the gradients at and beside Au and Bi. In our tests it moved some heavy elements' by next to nothing, and Bi's in Bi₂Se₃ by over half.", "Where the asymmetry is near 1, the signs and Vzz's axis say little.", "The line was fitted to shifts from −1.47 to +2.45 mm/s, so one outside that range may be further off."], "values": {"sites": {"Au1": {"isomer_shift_mm_per_s": null, "quadrupole_splitting_mm_per_s": -3.32, "Vzz_1e21_V_per_m2": -31.3, "asymmetry": 0, "Vzz_axis": "along c"}, "Au2": {"isomer_shift_mm_per_s": null, "quadrupole_splitting_mm_per_s": -1.4, "Vzz_1e21_V_per_m2": -13.2, "asymmetry": 0, "Vzz_axis": "along c"}, "Au3": {"isomer_shift_mm_per_s": null, "quadrupole_splitting_mm_per_s": 2.6, "Vzz_1e21_V_per_m2": 21.2, "asymmetry": 1.0}}}, "structure": {"cell": {"a": 5.733, "c": 27.411}, "sites": [["Sr", "6c", 0, 0, 0.365], ["Au", "3a", 0, 0, 0], ["Au", "6c", 0, 0, 0.1671], ["Au", "18h", 0.1644, 0.8356, 0.7494], ["Bi", "3b", 0, 0, 0.5]], "relaxed_in": "r²SCAN", "starting_structure": "a calculated one from the Alexandria database"}, "ground_state": {"method": "r²SCAN", "program": "dft", "energy_above_hull_meV_per_atom": 93, "magnetic_order": "none"}, "notes_on_the_results": {"notes": ["The parameters are for atoms at rest. Velocities are for the γ ray of 77.3 keV. The splitting has the sign of eQVzz, for the ground level's tabulated quadrupole moment Q of +547 mb (Stone, IAEA, INDC(NDS)-0833, 2021). A site's number counts its element's sites in the structure's order.", "At Au1 the isomer shift comes out as +2.52 mm/s.", "At Au2 the isomer shift comes out as +0.20 mm/s.", "At Au3 the isomer shift comes out as +1.70 mm/s.", "At Au3 the asymmetry is so near 1 that the quadrupole splitting and Vzz have no sign.", "By Löwdin's projections in the DFT code, Au1's d orbitals hold 9.70 electrons, and dxy + dx²−y² − (dxz + dyz)/2 − dz² is +0.03, with z along the axis of Vzz; Au2's d orbitals hold 9.78 electrons, and dxy + dx²−y² − (dxz + dyz)/2 − dz² is +0.02, with z along the axis of Vzz; Au3's d orbitals hold 9.71 electrons, and dxy + dx²−y² − (dxz + dyz)/2 − dz² is −0.01, with z along the axis of Vzz. These counts move charge from anions to cations, so they compare only between sites with like neighbours, and to about 0.03 electron. A positive imbalance makes Vzz more positive, but uneven p orbitals, which aren't counted, often outweigh it.", "The isomer shift is against a source in Pt, from the density at the nucleus by a straight line that is fitted to the measured shifts of 12 sites. It misses those by nearly a fifth of their range, so the shift isn't given as a value."]}, "run_times": {"this_property": ["r²SCAN single point with electric field gradients (12 atoms, 864 k-points): 1.9 min on 4 vCPUs (Intel Xeon).", "r²SCAN single point with electric field gradients on a coarser k-mesh as a check (12 atoms, 392 k-points): 28 s on 4 vCPUs (Intel Xeon).", "r²SCAN single point (12 atoms, 392 k-points): 57 s on 4 vCPUs (Intel Xeon).", "Together these used 13 vCPU-minutes."]}}